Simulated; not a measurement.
{"formula": "BaLa2O4", "space_group": "Pnma", "property": "phonon spectrum", "method": {"name": "harmonic phonons by finite displacements in r²SCAN", "program": "The DFT code for the forces and phonopy 4.13 for the interpolation, with our own scripts for the force constants and sums", "known_error": "In our tests of r²SCAN on insulators without moments, the highest optical frequency at Γ, without any longitudinal shift, was typically 1.3% from the measured one (91 crystals) and the entropy at 298 K 1.2% (62), with nine in ten within about 6 and 4%, but one soft polar mode was 30% too low."}, "notes": ["The force constants are from frozen waves at 12 distinct wavevectors, on a superlattice that is at least 14 Å across.", "The LO–TO splitting is from Born charges and ε∞ found by perturbation theory with r²SCAN.", "The optical frequencies at Γ are without the shift of the longitudinal modes.", "The sums over the modes are given whether or not the crystal survives to each temperature, and leave out anharmonicity and thermal expansion.", "An instability between the calculated wavevectors could be missed, as could a weak one to a uniform strain.", "The Debye temperature is that of a Debye spectrum with the same mean frequency, and can lie far from the usual one, which rests on the sound waves.", "The dispersion's lines are in the reciprocal axes of the conventional cell, and run from Γ up to the wave that doubles the primitive cell. A point with * is interpolated, which is least sure for the lowest branches, and can make a real mode imaginary. At ζ = 0 the longitudinal modes have their shift for that direction.", "Wavevectors q are in the reciprocal axes of the conventional cell.", "The remaining notes are on the crystal's structure and ground state.", "The gap in r²SCAN is typically 20 to 30% too narrow, by our tests."], "caution": "The crystal's structure or ground state is in some doubt; see the notes after the results.", "structure": {"cell": {"a": 10.715, "b": 3.703, "c": 12.652}, "sites": [["Ba", "4c", 0.2508, 0.25, 0.1456], ["La", "4c", 0.0733, 0.25, 0.8851], ["La", "4c", 0.0844, 0.25, 0.3886], ["O", "4c", 0.0684, 0.25, 0.5778], ["O", "4c", 0.2852, 0.25, 0.8219], ["O", "4c", 0.3726, 0.25, 0.5164], ["O", "4c", 0.4915, 0.25, 0.2837]], "relaxed_in": "r²SCAN", "starting_structure": "a calculated one from the Materials Project"}, "values": {"has_imaginary_modes": false, "highest_frequency_cm-1": 549, "optical_frequencies_at_gamma_cm-1": [44, 44, 52, 53, 54, 55, 61, 63, 71, 73, 75, 76, 77, 80, 85, 90, 93, 93, 93, 101, 106, 111, 112, 120, 124, 125, 135, 143, 146, 148, 150, 159, 165, 165, 177, 181, 194, 196, 203, 210, 211, 213, 219, 220, 223, 226, 227, 228, 231, 234, 234, 251, 257, 262, 268, 274, 280, 284, 287, 300, 300, 321, 326, 335, 337, 342, 342, 342, 343, 344, 399, 406, 406, 414, 478, 479, 482, 520, 530, 533, 538], "highest_longitudinal_frequency_at_gamma_cm-1": 549, "frequencies_at_zone_boundary_cm-1": {"q = (0, 0, 1/2)": [31, 31, 32, 32, 48, 48, 59, 59, 60, 60, 71, 71, 71, 71, 73, 73, 79, 79, 82, 82, 96, 96, 98, 98, 112, 112, 122, 122, 135, 135, 150, 150, 156, 156, 158, 158, 168, 168, 191, 191, 200, 200, 207, 207, 218, 218, 223, 223, 226, 226, 235, 235, 239, 239, 260, 260, 271, 271, 285, 285, 290, 290, 300, 300, 334, 334, 341, 341, 342, 342, 342, 342, 402, 402, 410, 410, 471, 471, 494, 494, 526, 526, 544, 544], "q = (1/2, 0, 0)": [36, 36, 37, 37, 45, 45, 55, 55, 61, 61, 66, 66, 72, 72, 80, 80, 84, 84, 86, 86, 97, 97, 102, 102, 110, 110, 124, 124, 133, 133, 142, 142, 151, 151, 160, 160, 174, 174, 180, 180, 197, 197, 210, 210, 222, 222, 226, 226, 232, 232, 233, 233, 258, 258, 260, 260, 260, 260, 284, 284, 285, 285, 306, 306, 322, 322, 342, 342, 342, 342, 343, 343, 400, 400, 409, 409, 477, 477, 489, 489, 527, 527, 536, 536], "q = (1/2, 0, 1/2)": [42, 42, 44, 44, 49, 49, 51, 51, 56, 56, 66, 66, 72, 72, 86, 86, 88, 88, 90, 90, 96, 96, 99, 99, 105, 105, 106, 106, 139, 139, 141, 141, 151, 151, 165, 165, 177, 177, 183, 183, 201, 201, 204, 204, 224, 224, 227, 227, 228, 228, 233, 233, 254, 254, 259, 259, 261, 261, 285, 285, 290, 290, 303, 303, 324, 324, 342, 342, 342, 342, 344, 344, 403, 403, 406, 406, 474, 474, 494, 494, 527, 527, 536, 536], "q = (1/2, 1/2, 0)": [65, 65, 65, 65, 76, 76, 76, 76, 94, 94, 94, 94, 106, 106, 106, 106, 119, 119, 119, 119, 128, 128, 128, 128, 137, 137, 137, 137, 148, 148, 148, 148, 183, 183, 183, 183, 201, 201, 201, 201, 210, 210, 210, 210, 232, 232, 232, 232, 243, 243, 243, 243, 252, 252, 252, 252, 291, 291, 291, 291, 304, 304, 304, 304, 311, 311, 311, 311, 340, 340, 340, 340, 349, 349, 349, 349, 472, 472, 472, 472, 488, 488, 488, 488], "q = (1/2, 1/2, 1/2)": [66, 66, 66, 66, 74, 74, 74, 74, 98, 98, 98, 98, 106, 106, 106, 106, 116, 116, 116, 116, 126, 126, 126, 126, 137, 137, 137, 137, 149, 149, 149, 149, 183, 183, 183, 183, 200, 200, 200, 200, 210, 210, 210, 210, 231, 231, 231, 231, 246, 246, 246, 246, 253, 253, 253, 253, 284, 284, 284, 284, 304, 304, 304, 304, 317, 317, 317, 317, 341, 341, 341, 341, 347, 347, 347, 347, 470, 470, 470, 470, 490, 490, 490, 490], "q = (0, 1/2, 1/2)": [66, 66, 67, 67, 73, 73, 74, 74, 98, 98, 99, 99, 103, 103, 104, 104, 113, 113, 115, 115, 129, 129, 129, 129, 132, 132, 138, 138, 143, 143, 161, 161, 178, 178, 184, 184, 196, 196, 197, 197, 213, 213, 219, 219, 223, 223, 226, 226, 240, 240, 242, 242, 262, 262, 272, 272, 278, 278, 286, 286, 299, 299, 302, 302, 316, 316, 325, 325, 326, 326, 339, 339, 346, 346, 361, 361, 466, 466, 476, 476, 481, 481, 495, 495], "q = (0, 1/2, 0)": [66, 66, 69, 69, 74, 74, 74, 74, 95, 95, 96, 96, 105, 105, 106, 106, 110, 110, 116, 116, 127, 127, 132, 132, 134, 134, 140, 140, 140, 140, 161, 161, 177, 177, 185, 185, 197, 197, 200, 200, 210, 210, 222, 222, 223, 223, 223, 223, 242, 242, 245, 245, 258, 258, 268, 268, 282, 282, 286, 286, 300, 300, 304, 304, 304, 304, 319, 319, 338, 338, 340, 340, 346, 346, 361, 361, 467, 467, 480, 480, 481, 481, 492, 492]}, "dispersion_cm-1": {"(ζ, 0, 0)": {"ζ = 0": [0, 0, 0, 44, 44, 52, 54, 55, 60, 61, 63, 71, 73, 75, 76, 77, 80, 85, 90, 93, 93, 93, 101, 111, 111, 114, 124, 125, 129, 135, 143, 146, 150, 150, 159, 165, 165, 177, 181, 194, 196, 203, 209, 213, 219, 219, 220, 223, 227, 228, 231, 234, 234, 251, 257, 262, 268, 274, 280, 284, 287, 300, 300, 309, 321, 326, 335, 342, 342, 342, 343, 344, 399, 406, 406, 414, 477, 478, 482, 494, 524, 530, 533, 538], "ζ = 1/4*": [19, 19, 33, 44, 45, 49, 52, 54, 60, 60, 63, 71, 71, 73, 79, 82, 83, 85, 86, 94, 95, 96, 98, 100, 117, 118, 119, 120, 130, 134, 144, 147, 149, 153, 156, 164, 168, 175, 180, 190, 195, 201, 209, 211, 220, 220, 222, 225, 231, 233, 233, 234, 241, 253, 258, 262, 266, 270, 281, 284, 286, 297, 301, 304, 324, 325, 338, 342, 342, 342, 343, 345, 399, 404, 407, 412, 477, 477, 485, 492, 525, 529, 534, 538], "ζ = 1/2": [36, 36, 37, 37, 45, 45, 55, 55, 61, 61, 66, 66, 72, 72, 80, 80, 84, 84, 86, 86, 97, 97, 102, 102, 110, 110, 124, 124, 133, 133, 142, 142, 151, 151, 160, 160, 174, 174, 180, 180, 197, 197, 210, 210, 222, 222, 226, 226, 232, 232, 233, 233, 258, 258, 260, 260, 260, 260, 284, 284, 285, 285, 306, 306, 322, 322, 342, 342, 342, 342, 343, 343, 400, 400, 409, 409, 477, 477, 489, 489, 527, 527, 536, 536]}, "(0, ζ, 0)": {"ζ = 0": [0, 0, 0, 44, 44, 52, 53, 55, 55, 61, 63, 71, 73, 75, 76, 77, 80, 85, 90, 93, 93, 93, 101, 106, 111, 111, 121, 124, 125, 135, 143, 146, 149, 150, 159, 165, 165, 177, 181, 196, 203, 209, 211, 213, 219, 220, 223, 226, 227, 228, 231, 234, 234, 251, 257, 261, 268, 274, 280, 284, 287, 300, 300, 321, 324, 326, 335, 337, 342, 342, 343, 344, 399, 406, 406, 414, 478, 479, 482, 512, 520, 530, 533, 538], "ζ = 1/4": [48, 53, 64, 66, 71, 72, 74, 75, 81, 82, 88, 88, 93, 93, 97, 99, 101, 102, 105, 113, 115, 120, 125, 125, 127, 132, 140, 142, 144, 148, 149, 151, 156, 160, 165, 170, 171, 171, 172, 180, 200, 204, 212, 213, 219, 225, 228, 229, 235, 243, 248, 250, 255, 255, 258, 263, 269, 278, 282, 289, 292, 296, 304, 307, 316, 323, 324, 327, 330, 346, 348, 358, 366, 369, 375, 379, 477, 478, 483, 498, 500, 502, 507, 512], "ζ = 1/2": [66, 66, 69, 69, 74, 74, 74, 74, 95, 95, 96, 96, 105, 105, 106, 106, 110, 110, 116, 116, 127, 127, 132, 132, 134, 134, 140, 140, 140, 140, 161, 161, 177, 177, 185, 185, 197, 197, 200, 200, 210, 210, 222, 222, 223, 223, 223, 223, 242, 242, 245, 245, 258, 258, 268, 268, 282, 282, 286, 286, 300, 300, 304, 304, 304, 304, 319, 319, 338, 338, 340, 340, 346, 346, 361, 361, 467, 467, 480, 480, 481, 481, 492, 492]}, "(0, 0, ζ)": {"ζ = 0": [0, 0, 0, 44, 44, 52, 53, 54, 55, 62, 63, 71, 73, 75, 76, 77, 80, 85, 90, 93, 93, 93, 101, 106, 111, 118, 121, 125, 130, 135, 143, 146, 149, 150, 159, 165, 165, 177, 181, 194, 196, 203, 209, 211, 213, 219, 223, 225, 226, 228, 231, 234, 234, 251, 257, 262, 268, 274, 280, 284, 287, 300, 300, 310, 321, 335, 337, 342, 342, 342, 343, 344, 399, 404, 406, 414, 468, 479, 482, 498, 520, 533, 538, 549], "ζ = 1/4*": [16, 17, 31, 41, 46, 47, 50, 56, 58, 62, 68, 69, 72, 76, 77, 77, 78, 82, 85, 93, 95, 95, 99, 100, 103, 120, 121, 125, 130, 139, 144, 148, 152, 153, 157, 165, 166, 172, 185, 195, 196, 203, 206, 211, 213, 221, 223, 223, 225, 228, 234, 234, 235, 247, 257, 262, 266, 278, 281, 284, 286, 296, 299, 303, 328, 336, 337, 342, 342, 342, 343, 344, 400, 405, 406, 413, 468, 475, 488, 497, 521, 531, 540, 547], "ζ = 1/2": [31, 31, 32, 32, 48, 48, 59, 59, 60, 60, 71, 71, 71, 71, 73, 73, 79, 79, 82, 82, 96, 96, 98, 98, 112, 112, 122, 122, 135, 135, 150, 150, 156, 156, 158, 158, 168, 168, 191, 191, 200, 200, 207, 207, 218, 218, 223, 223, 226, 226, 235, 235, 239, 239, 260, 260, 271, 271, 285, 285, 290, 290, 300, 300, 334, 334, 341, 341, 342, 342, 342, 342, 402, 402, 410, 410, 471, 471, 494, 494, 526, 526, 544, 544]}}, "density_of_states": {"bin_width_cm-1": 40, "percent_of_modes": [1, 12, 15, 12, 8, 11, 11, 8, 10, 3, 1, 3, 5, 1]}, "mean_frequency_cm-1": 223, "mean_frequency_by_element_cm-1": {"Ba": 97, "La": 136, "O": 298}, "debye_temperature_of_the_mean_frequency_K": 428, "widest_gap_cm-1": 52, "branch_groups": [{"branches": 76, "range_cm-1": [0, 414], "kinetic_energy_percent": {"O": 53, "La": 31, "Ba": 16}}, {"branches": 8, "range_cm-1": [466, 549], "kinetic_energy_percent": {"O": 96}}], "zero_point_energy_meV_per_atom": 41.5, "vibrational_free_energy_meV_per_atom": {"50 K": 41, "100 K": 38, "200 K": 22, "298 K": -4, "600 K": -123, "1000 K": -340}, "vibrational_entropy_J_per_K_mol_atoms": {"50 K": 3.0, "100 K": 9.3, "200 K": 20.7, "298 K": 29.2, "600 K": 45.5, "1000 K": 58.0}, "isochoric_heat_capacity_J_per_K_mol_atoms": {"50 K": 5.9, "100 K": 12.8, "200 K": 19.7, "298 K": 22.2, "600 K": 24.2, "1000 K": 24.7}, "isochoric_specific_heat_at_298_K_J_per_g_K": 0.324, "mean_on_site_force_constant_N_per_m": {"Ba": 92, "La": 192, "O": 95}, "rms_displacement_along_one_axis_at_298_K_Å": {"Ba": 0.095, "La": 0.076, "O": 0.104}, "rms_displacement_along_one_axis_at_0_K_Å": {"Ba": 0.038, "La": 0.033, "O": 0.065}, "rms_displacement_by_axis_at_298_K_Å": {"Ba": {"a": 0.092, "b": 0.098, "c": 0.094}, "La": {"a": 0.081, "b": 0.07, "c": 0.077}, "O": {"a": 0.113, "b": 0.095, "c": 0.103}}}, "ground_state": {"method": "r²SCAN", "program": "dft", "energy_above_hull_meV_per_atom": 0, "magnetic_order": "none"}, "notes_on_the_results": {"notes": ["The zone's boundary is listed only where a wave doubles the cell. The softest mode there has 59% of its kinetic energy on La, 29% on Ba and 12% on O, and moves the atoms mostly along a.", "The remaining notes are on the crystal's structure and ground state.", "Learned potentials relaxed some other structures of this formula and put them higher, and DFT didn't calculate them, so one may still be lower."]}, "run_times": {"this_property": ["r²SCAN single point (28 atoms, 32 k-points): 25 s on 4 vCPUs (AMD EPYC).", "r²SCAN single point, 158 runs: from 13 s (28 atoms, 32 k-points) to 1.9 min (112 atoms, 8 k-points) on 16 vCPUs, summing to 1.9 h.", "r²SCAN DFPT permittivity and Born charges with their ground state (28 atoms, 20 k-points, further k-points of its own for the field's response): 27 s on 16 vCPUs (AMD EPYC).", "phonopy, phonon spectrum and thermal properties from given force constants (28 atoms): 11 s on 4 vCPUs (Intel Xeon).", "phonopy, phonon density of states from given force constants (28 atoms): 2 s on 4 vCPUs (Intel Xeon).", "phonopy, phonon dispersion from given force constants (28 atoms): 2 s on 4 vCPUs (Intel Xeon).", "Together these used 30 vCPU-hours."]}}